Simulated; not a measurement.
{"formula": "Ta2AlC", "space_group": "P6_3/mmc", "property": "surface energy and work function", "of": {"face": "(1 0 -1 0)", "terminations": ["Ta2Al, with Ta2Al at 0.89 Å beneath it as cut", "2 C, with Ta2Al at 0.89 Å beneath it as cut"]}, "method": {"name": "r²SCAN on a slab", "program": "dft", "known_error": "In our r²SCAN tests, work functions were 0.2 eV too low on average and up to 0.7 (37 faces of 16 crystals), and five elements' mean surface energies within 21% of measurement; compounds' are untested."}, "notes": ["The surface stress is rough: in our test on one face of a metal, it went from 0.8 to 1.9 N/m with the mesh and the thickness.", "The cut breaks 23.3 Ta–Ta (3.07 to 3.08 Å), 14.0 Ta–C (2.18 Å), 9.3 Al–Al (3.07 Å) and 9.3 Ta–Al (2.85 Å) bonds per nm², for the two new faces together.", "The slab's two sides differ, so its energy and stress are their means, and any pair of numbers is in the order of the terminations.", "The slab is bare and stoichiometric. A learned potential (PET-OMat) chose its cut and starting positions, from which r²SCAN relaxed it, with its middle held. A reconstruction may have been missed, and no other thickness was tried.", "The values leave out spin–orbit coupling."], "structure": {"cell": {"a": 3.075, "c": 13.931}, "sites": [["Ta", "4f", "1/3", "2/3", 0.5904], ["Al", "2c", "1/3", "2/3", 0.25], ["C", "2a", 0, 0, 0]], "relaxed_in": "r²SCAN", "starting_structure": "a calculated one from the Materials Project", "slab": {"atoms": 32, "thickness_A": 10.7, "surface_cell": {"a": 3.07, "b": 13.93, "gamma": 90.0}}}, "values": {"mean_surface_energy_J_per_m2": 3.01, "work_function_eV": [4.22, 5.05], "mean_tensile_surface_stress_averaged_over_directions_N_per_m": 1.7, "outer_atoms_move_out_from_slab_middle_A": [{"Ta": -0.1, "Al": -0.14}, {"C": -0.11}]}, "ground_state": {"method": "r²SCAN", "program": "dft", "energy_above_hull_meV_per_atom": 5, "magnetic_order": "none"}, "notes_on_the_results": {"notes": ["Another cut of this face gives 2.87 J/m²."]}, "run_times": {"this_property": ["The learned potential PET-OMat, screening and relaxations of candidate slabs, 3 runs (at most 112 atoms): from 55 s (1 face) to 2.4 min (13 faces) on 16 vCPUs (AMD EPYC), summing to 4.6 min.", "r²SCAN relaxation in a fixed cell (8 atoms, 144 k-points, cell with vacuum, 4 steps): 18 s on 4 vCPUs (AMD EPYC).", "r²SCAN relaxation in a fixed cell, 4 runs (cell with vacuum): from 1.9 min (32 atoms, 36 k-points, 5 steps) to 4.7 min (64 atoms, 18 k-points, 5 steps) on 16 vCPUs (AMD EPYC), summing to 13 min.", "r²SCAN single point, 4 runs (8 atoms): from 7 s (324 k-points, cell with vacuum) to 75 s (1,800 k-points) on 4 vCPUs (AMD EPYC), summing to 2.5 min.", "r²SCAN single point, 6 runs: from 28 s (16 atoms, 900 k-points) to 1.9 min (64 atoms, 36 k-points, cell with vacuum) on 16 vCPUs, summing to 6.3 min.", "Together these used 6.6 vCPU-hours.", "These runs were for 5 cuts of its faces together."]}}